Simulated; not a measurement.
{"formula": "Cu3AsO4", "space_group": "P-43m", "property": "vacancy", "of": {"defect": "Cu vacancy", "charge": 0}, "method": {"name": "r²SCAN supercell, relaxed in a fixed cell", "program": "dft", "known_error": "In 25 pure metals the vacancy's energy was 0.3 eV from the measured one on average and up to 1.1 eV off; no alloy or metallic compound was checked, and of magnetic compounds only two oxides, whose O vacancies were 0.3 and 0.9 eV too high."}, "notes": ["The remaining notes are on the crystal's structure and ground state.", "r²SCAN binds monovalent Cu in oxides too weakly against divalent Cu and the metal, by about 0.1 eV for each Cu atom in our test against measurement. So it makes Cu₂O unstable against CuO and Cu, though the real one is stable.", "r²SCAN puts Cu's and Ag's filled d levels too high, so such a compound's gap is typically 0.8 to 1.5 eV too narrow, and can close."], "structure": {"cell": {"a": 4.577}, "sites": [["Cu", "3c", 0, 0.5, 0.5], ["As", "1a", 0, 0, 0], ["O", "4e", 0.2167, 0.2167, 0.2167]], "relaxed_in": "r²SCAN", "starting_structure": "a calculated one from the Open Quantum Materials Database"}, "values": {"formation_energy_with_its_atom_put_in_its_element_eV": null, "element_as": null, "change_of_net_moment_muB": null}, "ground_state": {"method": "r²SCAN", "program": "dft", "energy_above_hull_meV_per_atom": 161, "magnetic_order": "none"}, "notes_on_the_results": {"notes": ["Its energy isn't settled. Of the 33 atoms over 5.0 Å away, it moves 7 by more than the 0.5 Å that is allowed. The largest such move is Cu's 0.66 Å, so the supercell may be too small for it, or the crystal unstable. The crystal itself has a lower form, into which the defect lets it relax. With the atom put back, the supercell of 72 atoms relaxes to 42 meV per atom under the crystal, or 3.03 eV in all. There Cu has moved furthest, by 0.89 Å, and to within 0.1 Å the space group is P1. In a supercell of 72 atoms that repeats every 10.2 Å, the calculation gave −0.84 eV for the vacancy, against fcc Cu (space group Fm-3m). The vacancy is set against the supercell relaxed without it, which lies 3.03 eV under the undistorted crystal. The cell's net moment changed by 0.63 μB. A lone vacancy's energy in this crystal may be very different, so nothing here counts as a value. A learned potential (PET-OMat) finds the crystal itself ready to distort, as DFT does, so DFT started from the undistorted crystal. Other minima weren't looked for, and one may be lower."]}, "run_times": {"this_property": ["The learned potential PET-OMat, relaxations of a supercell with a vacancy (71 atoms, 1 defect position): 2.5 min on 16 vCPUs (AMD EPYC).", "r²SCAN relaxation in a fixed cell, 3 runs (3×3×3 k-mesh): from 3.2 min (72 atoms, 9 steps) to 3.8 min (71 atoms, spin-polarised, 3 steps) on 16 vCPUs (Intel Xeon), summing to 10 min.", "r²SCAN single point, 4 runs: from 2.7 min (71 atoms, 3×3×3 k-mesh, spin-polarised) to 10 min (71 atoms, 162 k-points, spin-polarised) on 16 vCPUs (Intel Xeon), summing to 24 min.", "r²SCAN single point, 2 runs (8 atoms): 13 s (1,458 k-points) and 20 s (243 k-points) on 4 vCPUs (Intel Xeon).", "Together these used 9.8 vCPU-hours.", "Its runs, timed or not, include those on the perfect crystal, but not any shared ones behind its element's energy."]}}